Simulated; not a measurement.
{"film": "amorphous In–Ga–Zn oxide (In:Ga:Zn = 3:2:1)", "defect": "one added H", "method": "Plane-wave PAW DFT in VASP 6.6.1, with the potentials In_d, Ga_d_GW, Zn, O and H, at 450 eV, in a periodic amorphous cell of about 72 metal atoms, made self-consistent at the one k-point (¼, ¼, ¼). Each run begins with a rough one in PBEsol, which in a charged cell gives a BRMIX warning, as it starts from neutral atoms. Every run is a single point at a structure that r²SCAN relaxed in our DFT code, in a cell that a learned potential had quenched. A defect's structure is a minimum from a search about one site. It needn't be the lowest there, nor its charge the stable one. The cell has one defect for about 100 O, and a uniform background cancels any charge. Its O are matched to the perfect film's by the least movement, which also names any vacant site, and a distance from the defect is from the nearest of that site and its H. r²SCAN and LAK are meta-GGAs, and HSE06 is a screened hybrid. A quadrupole coupling, as NMR sees it, is C_Q = eQV_zz/h, where V_zz is the largest principal value in size of the electric field gradient at the nucleus, with the atoms at rest and no spin. η is that tensor's asymmetry, from 0 to 1, and near 1 the sign of C_Q means little. Q is 2.85783 for ²H, −25.58 for ¹⁷O, 772 for ¹¹⁵In, 107 for ⁷¹Ga and 122 for ⁶⁷Zn, in mb (Pyykkö, Mol. Phys. 116, 1328, 2018), the last good to 8%. The cores are frozen, so their polarisation is left out. The atoms described are any H, any hydroxyl's O, the nearest metal to any H on metal and, where electrons are trapped, the nearby metal or pair of metals whose spheres gain most s electrons in r²SCAN. Beside an H, those must also match the metals that hold the electrons in our DFT code. If that leaves no O or no metal, the most changed one is added, which is that within 4 Å whose 1s level the defect moves most, up or down. In, Ga and Zn count as bonded to O within 2.65, 2.35 and 2.5 Å, and to H within 2.45, 2.2 and 2.25, and H to O within 1.3.", "film's_making": "The film is modelled by 8 cubic, periodic and stoichiometric cells of 174 atoms, with no surface and no hydrogen of their own. A learned potential cooled each from a melt, at 10 K/ps from 1,900 to 700 K, at no pressure. r²SCAN relaxed the cells to zero pressure, though a cube keeps a shear stress of about 1 GPa, and aged them: it put a vacancy (neutral, and +2) or a proton at each O, or a hydride beside each metal atom, relaxed, undid that and relaxed again, and kept any form that was over 0.04 eV lower with no O–O or metal–metal bond. A wider search can still find lower ones. A sputtered or ALD film isn't made so, and its structure may differ.", "known_errors": "Against PySCF's r²SCAN with all electrons in 11 small molecules, the gradients at In, Ga and Zn were on average 10 to 12% too small with the usual potentials, and 2 to 4% with semicore ones, which free the next s and p shells. With either they were about 4% too small at O, and 3% too large at H. In four cells of amorphous InGaZnO₄, semicore potentials raised In's by 10%, Ga's by 9% and Zn's by 4%. No value here is corrected for that. In five defects' cells with the usual potentials, a cutoff of 600 eV or four k-points moved an element's in r²SCAN by under 1% on average. No larger cell was tried, and no second code has repeated a film.", "lab_check": "Against seven measured couplings of Zn, Ga and O in crystalline oxides and hydroxides, r²SCAN's median miss was 20%, which misses our bar of 15%, LAK's 20% and HSE06's 18%. r²SCAN's were 20 to 26% too small at three Ga, 43% at the one Zn, and up to 17% too large at three O. With semicore potentials, which we tried afterwards, its median miss was 18%. We found none at In or H, or in a film.", "series": "Quadrupole couplings: added H atoms in amorphous In–Ga–Zn oxide (In:Ga:Zn = 3:2:1)", "cell": {"name": "cell 4, site 122", "atoms_with_no_defect": "In36 Ga24 Zn12 O102", "side_Å": 13.03, "film's_density_g/cm³": 6.15}, "charge": "+1", "hydrogen_is": "a hydroxyl", "atoms_within_4_Å_of_the_defect_or_described_below,_by_their_numbers_in_this_cell,_xyz_in_Å": "H 174: 0.00 0.00 0.00; O 80: -0.69 0.53 0.49; O 150: 1.35 -0.78 -0.66; Ga 59: -1.88 -0.61 1.49; O 122: -0.10 0.73 -2.44; In 19: -1.49 1.78 -1.08; Ga 47: 2.52 -0.12 0.63; O 155: -0.54 -1.87 1.79; O 88: -1.01 -2.10 -1.34; In 32: 0.68 -2.66 -0.01; O 127: 2.19 1.67 0.07; In 26: 0.72 2.35 1.37; O 74: 1.66 0.50 2.32; Ga 46: 1.60 -0.31 -2.44; O 91: -0.22 3.17 -0.33; O 85: 2.28 -1.98 1.52; In 12: -1.48 -0.89 -2.96; In 28: 1.00 -1.44 3.17; O 90: -3.51 -0.86 0.70; O 146: -3.03 0.39 -2.10; O 121: -2.28 0.46 2.92; O 159: -3.21 2.18 0.14", "nuclei": [{"nucleus": "²H of atom 174", "is": "a hydroxyl's H", "neighbours_(and_how_many_O_each_metal_has)": "nearest O at 0.998 and 1.69 Å; its O has Ga at 1.92 Å (4 O), In at 2.17 Å (6 O), In at 2.46 Å (6 O)", "C_Q_MHz": {"r²SCAN": 0.195, "LAK": 0.192, "HSE06": 0.195}, "η": {"r²SCAN": 0.04, "LAK": 0.04, "HSE06": 0.04}}, {"nucleus": "¹⁷O of atom 80", "is": "a hydroxyl's O", "neighbours_(and_how_many_O_each_metal_has)": "Ga at 1.92 Å (4 O), In at 2.17 Å (6 O), In at 2.46 Å (6 O); H at 0.998 Å", "from_the_defect_Å": 1.0, "in_the_perfect_film": "Ga at 1.82 Å (4 O), In at 2.09 Å (6 O), In at 2.14 Å (6 O)", "moved_from_there_Å": 0.31, "in_the_perfect_film_in_r²SCAN": {"C_Q_MHz": 5.32, "η": 0.53}, "C_Q_MHz": {"r²SCAN": -4.39, "LAK": -4.68, "HSE06": -4.37}, "η": {"r²SCAN": 0.45, "LAK": 0.38, "HSE06": 0.48}}, {"nucleus": "⁷¹Ga of atom 59", "is": "the most changed metal within 4 Å", "neighbours": "O at 1.83, 1.83, 1.86 and 1.92 Å; nearest metal Zn at 2.90 Å", "from_the_defect_Å": 2.47, "in_the_perfect_film": "O at 1.82, 1.84, 1.86 and 1.87 Å; nearest metal Zn at 2.87 Å", "moved_from_there_Å": 0.22, "in_the_perfect_film_in_r²SCAN": {"C_Q_MHz": -10.8, "η": 0.65}, "C_Q_MHz": {"r²SCAN": 20.2, "LAK": 20.4, "HSE06": 21.1}, "η": {"r²SCAN": 0.5, "LAK": 0.5, "HSE06": 0.5}}], "other_atoms_within_4_Å": {"columns": "the atom (and its neighbours), its distance from the defect in Å, C_Q in MHz in the perfect film in r²SCAN, the same here in r²SCAN, LAK and HSE06, and η here in r²SCAN", "rows": ["O 150 (InGa2) 1.69 6.41 3.93 3.71 4.10 0.76", "O 122 (In3Ga) 2.55 2.41 2.22 2.09 2.27 0.47", "In 19 (6 O) 2.56 106 -108 -107 -115 0.78", "Ga 47 (5 O, was 4 O) 2.61 12.7 7.0 7.1 -7.3 1.00", "O 155 (In3Ga) 2.64 2.64 2.59 2.52 2.65 0.59", "O 88 (In2Ga) 2.69 5.04 4.80 4.41 5.04 0.47", "In 32 (6 O) 2.74 -166 198 197 208 0.74", "O 127 (InGa2) 2.76 3.63 3.88 3.60 4.11 0.83", "In 26 (6 O) 2.81 191 196 193 206 0.94", "O 74 (In3Ga) 2.90 2.06 -1.22 -1.19 -1.30 0.30", "Ga 46 (5 O) 2.93 16.3 19.0 19.3 19.8 0.54", "O 91 (In3) 3.19 4.44 4.96 4.58 5.22 0.35", "O 85 (In2GaZn, was In3Zn) 3.38 -2.60 1.56 1.52 1.53 0.37", "In 12 (6 O) 3.43 234 226 224 239 0.34", "In 28 (5 O) 3.63 239 298 295 315 0.45", "O 90 (InGaZn, was InGaZn2) 3.68 3.90 4.40 4.08 4.60 0.72", "O 146 (In3Ga) 3.70 1.51 1.57 -1.47 1.68 0.88", "O 121 (GaZn2) 3.73 5.30 5.42 5.02 5.60 0.24", "O 159 (In3Zn) 3.88 -2.60 2.72 2.48 2.93 0.84"]}, "run_times": ["r²SCAN ground state, with core levels and field gradients, in VASP, 2 runs (174 to 175 atoms): 546 to 548 s each on 16 vCPUs (AMD EPYC).", "LAK ground state, with core levels and field gradients, in VASP (175 atoms): 628 s on 16 vCPUs (AMD EPYC).", "HSE06 ground state, with core levels and field gradients, in VASP (175 atoms): 3,050 s on 16 vCPUs (AMD EPYC)."]}